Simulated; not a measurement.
{"property": "capture of carriers at a defect's level", "host": "wurtzite AlN", "formula": "AlN", "space_group": "P6_3mc", "defect": "Li on a site of Al next to Zn on a site of Al", "symbol": "Li_Al–Zn_Al", "level": "(0/-1)", "series": ["Capture at the levels of Li_Al–Zn_Al in wurtzite AlN", "Capture at the (0/-1) level of Li_Al in wurtzite AlN, alone and with a neighbouring defect", "Capture at the (0/-1) level of Zn_Al in wurtzite AlN, alone and with a neighbouring defect"], "method": "Every value is calculated by DFT, and not measured, in our plane-wave PAW DFT code. Each is under its method's name: the screened hybrid HSE06; DD-r²SCAN, which is r²SCAN with a share of 1/ε∞ = 0.236 of unscreened exact exchange; the middle-range hybrid HISS; or plain r²SCAN, whose gap is too narrow. The cell has 160 sites, on r²SCAN's lattice, with one mean-value k-point and smooth cutoffs centred on 480 eV (HSE06 and HISS) and 510 eV (DD-r²SCAN and r²SCAN). Each charge's start came from a search of many sites, shapes and spins in r²SCAN and HSE06, on an earlier build. HSE06 relaxed those starts. To find two states that a downhill path joins, one charge's structure is then given the other charge and relaxed. Each method relaxed both states at those spins, and followed each along the line through the minima, with closed shells kept unpolarised. Lower electronic states were searched for at both minima's structures, and not at the other points. The points take a looser SCF tolerance than the default, which moved a test's energy by under 0.2 meV. Where the carrier leaves its orbital on the defect, the difference of the two curves is extended as a straight line. Levels have Kumagai and Oba's correction (Phys. Rev. B 89, 195205), and count from that method's own band edges. The ions beyond the cell are added, as a second vibration that a point charge displaces, to the relaxation energies, Huang–Rhys factors, light, barriers and cross-sections. Cross-sections follow Alkauskas, Yan and Van de Walle (Phys. Rev. B 90, 075202), on each method's anharmonic curves. All take HSE06's electron–phonon coupling with the bands within 26 meV of the edge, uncorrected for the cell's charge, and a point charge's Sommerfeld factor at HSE06's harmonic mean mass. That analysis is by our own code. There is no spin–orbit coupling, dispersion term, vibrational entropy or narrowing of the gap by vibrations.", "lab_check": {"result": "This kind missed most of the marks that were set before it was compared with measurements. Only its levels passed. The figures are HSE06's, mostly for Si, Ge and GaN, and no gate oxide or silicon nitride was checked.", "levels": "Passed in HSE06 and DD-r²SCAN, and missed in the other two. 55 of 57 were found, and missed by 0.13 eV on average (10% of the gap), and by up to 0.67. DD-r²SCAN's missed by 0.13, HISS's by 0.18 and r²SCAN's by 0.28. Differences within a host missed by 0.14 eV, which is 90% of their mean size, though those over 0.2 eV had the right sign in 93% of pairs. The only three in oxides (Ga₂O₃ and ZnO) were all about 0.4 eV too shallow (34 to 71% of their depth). HSE06's gaps of GaN and AlN are 8% too narrow, and the other hybrids' 5 to 16% too wide. Oxides' gaps may be further off.", "relaxation_energies": "Missed. 20 were too large by 0.17 eV on average (53% of the measured mean), as an offset and not a factor, and the other hybrids' were larger still. In GaN about 0.07 eV of that comes from how the measured ones are defined. Changes within a host were good to 28%, and those over 0.1 eV had the right sign in 96% of pairs. Ten phonon energies were 37% too low, largely as they leave out the ions beyond the cell.", "light": "Missed. All 16 energies were too low, by 0.45 eV on average (17%; DD-r²SCAN's missed by 12% and HISS's by 11%) and by up to 1.3 in ZnO, though changes over 0.2 eV within a host all had the right sign. Ten widths in GaN were within 11% on average, but their order was unreliable.", "cross_sections": "Missed badly. 30 of 44 got a value. The 16 that release under three times their relaxation energy were off by a median factor of 10, and by up to 10⁵. The other 14 were off by a median factor of about 6,000, and by up to 10¹⁰ or more, nearly all too low, as were all 7 at attractive centres.", "barriers": "Missed. The cross-sections' own had a value for only 11, which missed by 0.02 eV on average, or as much as their size. Of the 16 classical barriers on the curves, 8 were under 0.1 eV, and the rest were 0.12 to 2.3 eV. So a high barrier or a small cross-section here doesn't show that the real capture is slow."}, "known_error": "A random sample, of 69 levels of 25 defects, was repeated in HSE06 in a cell about twice as large, at one k-point. In gaps over 2 eV the levels moved by 0.3% of the gap on average, the relaxation energies by 1.5% of their mean and the barriers by 5% of theirs. In narrower gaps those were 1.3%, 7% and 27%, the last mostly in a few cases. Cross-sections typically moved under twofold, but at worst by over 10⁵ (in Ge). By the later, fuller set of those repeats, about one in nine distances between the minima, and one in seven Huang–Rhys factors, moved by 10% or more. Searching 26 crossings in all coordinates changed their barriers by about 20% of their mean, and lowered 5 by over 0.1 eV. In a small cell, VASP's HSE06 repeated 172 sums of the two relaxation energies to 0.3% of their mean in the wider gaps, and to 0.5% in the narrower. In one more it ended in another electronic state, and was 55% higher. A barrier that rests on an extended curve is rough. Searching 61 defects again, with three times the random moves, found a lower state at 7 of their 183 stable charges (4%).", "definitions": "Q is the mass-weighted distance along the straight line from the higher charge's minimum (x = 0) to the lower's (x = 1). A charge's relaxation energy is its energy at the other's structure above its own minimum. Its phonon energy is from the cell's curvature along Q about that minimum, and its Huang–Rhys factor counts the phonons in its relaxation. A barrier on the curves is the least classical energy at which the two states meet, with the carrier at its band's edge. Tunnelling or a crossing off the line can make a real activation energy far lower, and a repulsive centre's field adds to it. Marcus's is (released − λ)²/4λ, for the mean relaxation energy λ, where the two are within twofold. A capture is inverted if it releases more than the final charge's relaxation energy. Light's energies are vertical ones, between the level and that band's edge. They're given where they lie in the gap and both charges keep the carrier on the defect, and don't show that it glows. A width is at half height, for a Gaussian. It takes one vibration along the line for all those in the cell, and so is narrower than they would give wherever soft and stiff ones both take part. A cross-section is for direct capture by many phonons alone, into one final structure, and is the coefficient over √(3kT/m), with the density-of-states mass. It leaves out capture through excited or hydrogen-like states, other vibrations, Auger capture and light, so a real one can be far larger. The carrier is taken to be in its band, though many oxides trap holes by themselves. A host's atom between the sites, with an empty site beside it, has sometimes just swung aside by about 1 Å, with its bonds whole. A small v is a vacancy.", "notes_with_values_in_HSE06_unless_they_name_another_method": ["Some of these results are doubtful; see the notes after them."], "band_gap_eV": {"HSE06": 5.59, "DD-r²SCAN": 6.65, "HISS": 6.62, "r²SCAN": 4.91}, "level_above_valence_band_eV": {"HSE06": 0.87, "DD-r²SCAN": 1.4, "HISS": 1.32, "r²SCAN": 0.47}, "distance_between_the_minima_u½Å": {"HSE06": 1.3, "DD-r²SCAN": 1.35, "HISS": 1.38, "r²SCAN": 0.94}, "longest_move_of_an_atom_Å": {"HSE06": 0.19, "DD-r²SCAN": 0.19, "HISS": 0.2, "r²SCAN": 0.15}, "part_of_each_relaxation_energy_from_ions_beyond_the_cell_eV": 0.2, "states": [{"charge": 0, "net_spin_μB": 3, "structure_in_HSE06": "One Li lies on a 4-fold site of Al, with 4 N at 1.93 to 2.20 Å. One Zn lies on a 4-fold site of Al, with 4 N at 1.99 to 2.03 Å. Those two atoms are 3.05 Å apart.", "relaxation_energy_eV": {"HSE06": 0.64, "DD-r²SCAN": 0.83, "HISS": 0.95, "r²SCAN": 0.36}, "phonon_energy_meV": {"HSE06": 52, "DD-r²SCAN": 55, "HISS": 56, "r²SCAN": 44}, "Huang_Rhys_factor": {"HSE06": 10.0, "DD-r²SCAN": 13.0, "HISS": 15.0, "r²SCAN": 5.3}}, {"charge": -1, "net_spin_μB": 2, "structure_in_HSE06": "One Li lies on a 4-fold site of Al, with 4 N at 1.92 to 2.23 Å. One Zn lies on a 4-fold site of Al, with 4 N at 1.98 to 2.04 Å. Those two atoms are 3.21 Å apart.", "relaxation_energy_eV": {"HSE06": 0.78, "DD-r²SCAN": 0.92, "HISS": 1.01, "r²SCAN": 0.51}, "phonon_energy_meV": {"HSE06": 60, "DD-r²SCAN": 62, "HISS": 64, "r²SCAN": 59}, "Huang_Rhys_factor": {"HSE06": 11.0, "DD-r²SCAN": 13.0, "HISS": 15.0, "r²SCAN": 6.9}}], "electron_capture": {"reaction": "Li_Al–Zn_Al(0) + e⁻ → Li_Al–Zn_Al(-1)", "centre": "neutral", "energy_released_eV": {"HSE06": 4.72, "DD-r²SCAN": 5.25, "HISS": 5.29, "r²SCAN": 4.43}, "barrier_rests_on_an_extended_curve_in": "HSE06, DD-r²SCAN, HISS and r²SCAN", "barrier_on_the_curves_eV": {"HSE06": "over 2.5", "DD-r²SCAN": "over 2.5", "HISS": "over 2.5", "r²SCAN": "over 2.5"}, "Marcus's_barrier_eV": {"HSE06": "over 2.5", "DD-r²SCAN": "over 2.5", "HISS": "over 2.5", "r²SCAN": "over 2.5"}, "emitted_light_eV": {"HSE06": 3.94, "DD-r²SCAN": 4.33, "HISS": 4.28, "r²SCAN": 3.93}, "its_width_at_0_K_eV": {"HSE06": 0.48, "DD-r²SCAN": 0.56, "HISS": 0.6, "r²SCAN": 0.45}, "absorbed_light_that_frees_the_carrier_eV": {"HSE06": 5.36, "DD-r²SCAN": 6.08, "HISS": 6.25, "r²SCAN": 4.79}, "doubts_on_the_cross_section": "In HSE06 the capture releases over three times its relaxation energy, where one vibration gives far too little, and other routes usually take over.", "direct_multiphonon_cross_section_at_300_K_cm²": {"HSE06": "under 1e-24", "DD-r²SCAN": "under 1e-24", "HISS": "under 1e-24", "r²SCAN": "under 1e-24"}, "in_HSE06": {"coupling_eV_per_u½Å": 0.0046, "coupling_taken_at": "Li_Al–Zn_Al(0)", "Sommerfeld_factor_at_300_K": 1.0}}, "hole_capture": {"reaction": "Li_Al–Zn_Al(-1) + h⁺ → Li_Al–Zn_Al(0)", "centre": "attractive", "energy_released_eV": {"HSE06": 0.87, "DD-r²SCAN": 1.4, "HISS": 1.32, "r²SCAN": 0.47}, "barrier_rests_on_an_extended_curve_in": "HSE06, DD-r²SCAN, HISS and r²SCAN", "barrier_on_the_curves_eV": {"HSE06": 0.02, "DD-r²SCAN": "0.1 to 0.2, by where the extension begins", "HISS": 0.04, "r²SCAN": 0.01}, "Marcus's_barrier_eV": {"HSE06": 0.01, "DD-r²SCAN": 0.08, "HISS": 0.03, "r²SCAN": 0.0}, "emitted_light_eV": {"HSE06": 0.23, "DD-r²SCAN": 0.57, "HISS": 0.37, "r²SCAN": 0.12}, "absorbed_light_that_frees_the_carrier_eV": {"HSE06": 1.65, "DD-r²SCAN": 2.32, "HISS": 2.34, "r²SCAN": 0.98}, "doubts_on_the_cross_section": "A value over 2.7e-14 cm² passes what s-wave scattering allows at 300 K, so it only shows that the capture is very fast.", "direct_multiphonon_cross_section_at_300_K_cm²": {"HSE06": 4.1e-14, "HISS": 2.4e-14, "r²SCAN": 2.9e-14}, "its_range_among_the_hybrids_in_decades": 0.2, "in_HSE06": {"coupling_eV_per_u½Å": 0.026, "coupling_taken_at": "Li_Al–Zn_Al(0)", "Sommerfeld_factor_at_300_K": 16.0, "coefficient_at_300_K_cm³_per_s": 3.8e-07, "cross_section_cm²": {"150 K": 8.1e-14, "450 K": 2.8e-14}, "its_activation_energy_near_300_K_eV": -0.03}}, "agreement_between_methods": {"the_level_lies": {"in the gap's lower half": "HSE06, DD-r²SCAN, HISS and r²SCAN"}, "the_lower_barrier_on_the_curves_is": {"the hole's": "HSE06, HISS and r²SCAN"}, "the_electron's_capture_is": {"inverted": "HSE06, DD-r²SCAN, HISS and r²SCAN"}, "the_hole's_capture_is": {"inverted": "HSE06, DD-r²SCAN, HISS and r²SCAN"}, "range_of_λ_among_the_hybrids_as_percent_of_its_mean": 32}, "atoms_in_HSE06": {"orbital_that_takes_the_carrier": "By Löwdin's projections at x = 0.5 and one k-point, which can make like atoms differ, it has 55% on N7 (mostly p) and 10% on N1 (mostly p), and 4% on the half of the atoms that is furthest from the defect.", "bonds_and_near_distances_that_change_most_Å_from_0_to_-1": ["N7–Li1 2.198 → 1.922", "N6–Li1 2.112 → 2.234", "N4–Li1 2.038 → 2.153", "N7–Al2 1.898 → 1.825", "Al1–N7 1.916 → 1.848", "Al3–N7 1.897 → 1.835"], "columns": "atom | place at x = 0, in Å from the defect's middle | move to x = 1, in Å | moments at x = 0 and 1, in μB | Bader charges likewise", "nearest_atoms": ["Li1 | 0.79 0.43 -1.23 | 0.10 0.13 -0.09 | 0.08 0.04 | 0.88 0.87", "Zn1 | -0.79 -0.43 1.23 | 0.01 0.01 0.01 | 0.05 0.04 | 1.12 1.11", "N1 | 2.41 -0.43 -1.84 | 0.03 -0.04 -0.01 | 0.10 0.05 | -2.38 -2.42", "N2 | -0.74 -2.32 0.62 | 0.00 0.00 0.00 | 0.00 0.00 | -2.31 -2.32", "N3 | -2.41 0.57 0.63 | 0.00 0.00 0.00 | 0.00 0.00 | -2.32 -2.32", "N4 | 0.90 0.56 0.80 | 0.00 -0.01 0.04 | 0.64 0.66 | -1.73 -1.70", "N5 | -0.73 -0.39 3.26 | -0.01 -0.01 0.01 | 0.10 0.07 | -2.25 -2.28", "N6 | -0.97 -0.52 -1.91 | 0.00 0.00 0.00 | 0.68 0.68 | -1.82 -1.81", "N7 | 0.81 2.52 -1.91 | -0.01 -0.11 0.07 | 0.67 0.04 | -1.82 -2.42", "Al1 | 0.81 2.30 -3.81 | -0.01 0.00 0.12 | 0.03 0.00 | 2.48 2.48", "Al2 | -0.81 3.23 -1.21 | 0.07 -0.02 -0.04 | 0.03 0.00 | 2.48 2.48", "Al3 | 2.43 3.22 -1.22 | -0.09 -0.03 -0.03 | 0.03 0.00 | 2.48 2.48"]}, "curves_in_HSE06": {"columns": "x | Q in u½Å | the cell's energy in eV above its own minimum, of Li_Al–Zn_Al(0) | of Li_Al–Zn_Al(-1). Brackets mark a point that the curve leaves out, as one charge's electrons are changing their state there or before it, and a dash one that wasn't obtained.", "points": ["-2.21 | -2.87 | 2.583 | –", "-1.60 | -2.08 | 1.391 | –", "-1.04 | -1.35 | 0.596 | –", "-0.51 | -0.66 | 0.143 | (0.960)", "0.00 | 0.00 | 0.000 | 0.580", "0.25 | 0.32 | 0.034 | 0.356", "0.50 | 0.65 | 0.133 | 0.167", "0.75 | 0.97 | 0.284 | 0.043", "1.00 | 1.30 | (0.441) | 0.000", "1.45 | 1.88 | (0.636) | 0.158", "1.87 | 2.43 | – | 0.622", "2.28 | 2.95 | – | 1.424", "2.68 | 3.48 | – | 2.628"]}, "host_crystal": {"primitive_cell_Å": ["3.1071 0.0000 0.0000", "-1.5536 2.6908 0.0000", "0.0000 0.0000 4.9789"], "supercell_matrix": [[-4, 0, 0], [1, -2, 2], [2, 5, 0]], "nearest_image_Å": 12.4, "means_over_directions_in_r²SCAN": {"optical_permittivity": 4.24, "static_permittivity": 8.23, "mean_longitudinal_optical_phonon_meV": 113}, "masses_of_one_band_and_valley_in_HSE06": {"electron": {"density_of_states": 0.3, "harmonic_mean": 0.3}, "hole": {"density_of_states": 1.6, "harmonic_mean": 0.64}}}, "notes_on_the_results": {"notes_with_values_in_HSE06_unless_they_name_another_method": ["This Li_Al–Zn_Al(0) lies 0.04 eV above the lowest that was found at that charge. The level between the two charges' lowest states is at 0.91 eV from the valence band's edge.", "In the search for starts Li_Al–Zn_Al(0) had another spin within 0.1 eV, so its spin is undecided.", "When the lowest Li_Al–Zn_Al(0) was given an electron, it relaxed to a state 0.09 eV above the lowest Li_Al–Zn_Al(-1).", "In HSE06 and DD-r²SCAN the carrier changes its orbital on the defect between the minima. The curves keep to one orbital, so barriers beyond that change are less sure.", "In DD-r²SCAN the range of the hole's barrier includes an extension from a point at which two orbitals seem to mix, which tends to be too high."]}, "run_times": ["HSE06 relaxation and search for lower electronic states in our DFT code, 4 runs (160 atoms): 23 to 41 s each on one H100.", "HSE06 in our DFT code: both charges' relaxations, the points of both curves, and the searches for lower electronic states (160 atoms): 163 s on one H100.", "HSE06 relaxation of the perfect supercell, and band edges in the primitive cell, in our DFT code (160 atoms): 16 s on one H200.", "HSE06 electron–phonon couplings with the band edges in our DFT code (160 atoms): 117 s on one H100.", "DD-r²SCAN in our DFT code: both charges' relaxations, the points of both curves, and the searches for lower electronic states (160 atoms): 218 s on one H100.", "DD-r²SCAN relaxation of the perfect supercell, and band edges in the primitive cell, in our DFT code (160 atoms): 17 s on one H200.", "HISS in our DFT code: both charges' relaxations, the points of both curves, and the searches for lower electronic states (160 atoms): 229 s on one H100.", "HISS relaxation of the perfect supercell, and band edges in the primitive cell, in our DFT code (160 atoms): 34 s on one H200.", "r²SCAN in our DFT code: both charges' relaxations, the points of both curves, and the searches for lower electronic states (160 atoms): 591 s on 32 vCPUs (Intel Xeon 6975P-C).", "r²SCAN relaxation of the perfect supercell, and band edges in the primitive cell, in our DFT code (160 atoms): 12 s on one H200."]}